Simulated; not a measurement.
{"formula": "BeCN2", "space_group": "Cm", "property": "spin–orbit splittings at the band edges", "method": {"name": "r²SCAN with spin–orbit coupling", "program": "dft", "known_error": "In our tests on 11 semiconductors with no atom heavier than tellurium, r²SCAN's split-off energies were typically 5% under the measured ones (in Carrier and Wei, arXiv:cond-mat/0403409), while its gaps are usually too narrow, and its spin splittings have had only one test against measurement (Sakano et al., arXiv:1205.3005)."}, "notes": ["The bands, and so the gap, were made self-consistent with spin–orbit coupling, with no atom moved.", "Coordinates of k are in the reciprocal axes of the conventional cell.", "The remaining notes are on the crystal's structure and ground state.", "The gap in r²SCAN+rVV10 is typically 20 to 30% too narrow, by our tests."], "caution": "The crystal's structure or ground state is in some doubt; see the notes after the results.", "values": {"r²SCAN_gap_without_the_coupling_eV": 2.65, "r²SCAN_gap_with_the_coupling_eV": 2.65, "valence_top_at": "Γ", "conduction_bottom_at": "zone-boundary point k = (0.5, 0.5, −0.5)", "valence_spin_splitting_meV": 0, "valence_spin_splitting_coefficient_α_eV_Å": "under 0.05", "conduction_spin_splitting_meV": 0, "conduction_spin_splitting_coefficient_α_eV_Å": "under 0.05"}, "structure": {"cell": {"a": 6.622, "b": 2.461, "c": 4.56, "beta": 107.24}, "sites": [["Be", "2a", 0, 0, 0], ["C", "2a", 0.4977, 0, 0.4811], ["N", "2a", 0.0003, 0, 0.6427], ["N", "2a", 0.494, 0, 0.1969]], "relaxed_in": "r²SCAN+rVV10", "starting_structure": "a calculated one from the Alexandria database"}, "ground_state": {"method": "r²SCAN+rVV10", "program": "dft", "energy_above_hull_meV_per_atom": 117, "magnetic_order": "none"}, "notes_on_the_results": {"notes": ["Without the coupling, neither edge is a threefold level that lies clear of the other bands, so no split-off energy is given.", "Spins at the valence edge: the band's two branches lie within 1 meV of each other. Near Γ they have no splitting that is linear in k, or one with a coefficient under 0.05 eV Å. The fit gives about 0.008, which is too small to be resolved here.", "Spins at the conduction edge: the band's two branches lie within 1 meV of each other. Near the zone-boundary point k = (0.5, 0.5, −0.5) they have no splitting that is linear in k, or one with a coefficient under 0.05 eV Å.", "The remaining notes are on the crystal's structure and ground state.", "The crystal lies 117 meV per atom above another structure of this formula, one from our own calculations in space group Cmc2_1."]}, "run_times": {"this_property": ["r²SCAN single point, 2 runs (4 atoms): 5 s (240 k-points) and 9 s (1,152 k-points) on 4 vCPUs (AMD EPYC).", "r²SCAN single point with band energies, 2 runs (4 atoms, 240 k-points): 6 s (bands at 17 k-points) and 9 s (bands at 432 k-points) on 4 vCPUs (AMD EPYC).", "r²SCAN+SOC single point with band energies (4 atoms, 240 k-points, with a search for the band edges over many further k-points): 10 s on 4 vCPUs (AMD EPYC).", "Together these used 2.6 vCPU-minutes."]}}